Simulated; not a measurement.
{"title": "Diffusion of Ir through Ti, by vacancies", "series": ["Guests in Ti, on the host's site", "Ir in elemental metals, on the host's site"], "method": "Plane-wave PAW DFT in our DFT code, in a neutral periodic cell of the ideal crystal, of fixed size, at 0 K, with no zero-point energy or spin–orbit coupling. The learned potential PET-OMat-S 1.0 proposed starting structures, and gives none of the values. r²SCAN relaxed them with quicker settings: a 2×2×2 k-mesh, a smearing of 0.2 eV, coarser grids, larger cores for a host's late metals, and plane waves that fade out around 390 eV. r²SCAN's energies are single points at those structures, on a 6×6×5 mesh (interpolated from a coarser one) with that cutoff at 570 eV and a search for lower electronic and magnetic states, and are extrapolated from a smearing of 0.1 eV to none. PBEsol, RPBE and optB86b-vdW gave single points on the coarse mesh, with spin only where r²SCAN has moments and with those structures stretched to each one's own lattice, and take r²SCAN's correction for the mesh.", "search": "The potential found 9 forms and tried 76 paths between them. r²SCAN then made 14 relaxations, screened the saddles that could matter by single points, and made 11 climbing-image elastic bands, from bent starts. No saddle's vibrations were calculated. The search allows one vacancy, within 5.2 Å of the guest, and at most one host atom on a wrong site, so it leaves out clusters of vacancies. This is diffusion through the perfect lattice, while in a real film grain boundaries are often much faster.", "definitions": "The migration barrier is the highest saddle of the lowest path found on which the guest can travel without end, over the defect's lowest form. The pair has to travel as a whole, so the vacancy must also get round the guest, or leave it and come back. A binding energy is positive where the two attract. The activation energies are the highest saddle over the lone guest on its site, with and without the cost of making the vacancy, and hold at low temperature while few guests are paired. But where a vacancy costs less than the binding energy, most guests on these sites are paired in equilibrium, so the one with equilibrium vacancies counts from the pair, and equals the migration barrier. Clusters aren't allowed for. A guest that prefers another sort of site has to pay that difference too. A removed host atom joins the host. A relaxation volume is by how much the defect would swell the crystal at a fixed shape (which the bulk modulus also assumes), and directions are on the conventional cell's three axes.", "known_errors": "Against measurements, the main method's activation energies were 7% off on average (0.23 eV, and at worst 32% too low, for Pt in Pt) for self-diffusion in 9 metals, and 6% off on average (0.22 eV, and at worst 17% too high, for Al in Zr) for 14 solutes in Ni, W, Ti and Zr. Differences between guests in one host were off by 0.28 eV, which is 74% of their mean size, and 10 of the 11 over 0.3 eV had the right sign. That misses our mark for the differences. The barrier wasn't checked apart from the other terms. In tests, a final mesh 1.6 times as dense moved 9 barriers by 0.01 eV on average (0.4% of their size, and 0.03 eV at most), and 21 vacancies' formation energies by 0.03 eV on average (1.4% of their size, and 0.13 eV at most). Cells of twice the size moved 14 barriers by 0.09 eV on average (3.0% of their size, and 0.39 eV at most), and 12 vacancies' formation energies by 0.07 eV on average (2.3% of their size, and 0.29 eV at most). VASP in our DFT code's place moved 7 barriers by 0.01 eV on average (0.3% of their size, and 0.02 eV at most), and 4 vacancies' formation energies by 0.01 eV on average (0.3% of their size, and 0.02 eV at most). The search can miss a lower path or form. Of 53 routes that a test searched again, twice as hard and with other potentials, 4 ended with a saddle or a resting form over 0.1 eV lower, and 2 with one that much higher, by up to 23% of the barrier. Binding energies are less sure in proportion. The denser mesh moved 7 of them by 0.03 eV on average (9% of their size, and 0.06 eV at most), and the larger cells moved 10 by 0.04 eV (10%, and 0.14 eV at most).", "doubts": ["Some of these results are doubtful; see the notes after them."], "host": {"name": "Ti", "structure": "hexagonal close-packed", "space_group": "P6_3/mmc (194)", "r²SCAN lattice constants, Å": [2.936, 2.936, 4.639], "r²SCAN bulk modulus, GPa": 117, "supercell": "96 sites, at least 11.74 Å from their images"}, "values": {"migration barrier, eV": {"r²SCAN": 1.01, "PBEsol": 0.95, "RPBE": 0.88, "optB86b-vdW": 0.9}, "vacancy's formation energy, eV": {"r²SCAN": 2.34, "PBEsol": 2.22, "RPBE": 2.08, "optB86b-vdW": 2.18}, "activation energy with equilibrium vacancies, eV": {"r²SCAN": 2.99, "PBEsol": 2.85, "RPBE": 2.69, "optB86b-vdW": 2.78}, "binding energy of the lowest pair, eV": {"r²SCAN": 0.36, "PBEsol": 0.31, "RPBE": 0.28, "optB86b-vdW": 0.3}, "activation energy at a fixed concentration of vacancies, eV": {"r²SCAN": 0.65, "PBEsol": 0.64, "RPBE": 0.6, "optB86b-vdW": 0.6}, "r²SCAN binding energy of a pair 5.05 Å apart, partly with the quicker settings, eV": 0.06, "the path's highest hop that moves the guest": {"in which": "the guest moves 3.48 Å", "its top over the lowest pair, eV": {"r²SCAN": 1.01, "PBEsol": 0.96, "RPBE": 0.88, "optB86b-vdW": 0.91}}, "directions": "That barrier is for travel within the (0 0 1) plane or any equivalent. No way in all three dimensions was established. A vacancy that goes further than 5.2 Å from the guest wasn't tried, and might open more directions at that barrier.", "agreement": "r²SCAN, PBEsol, RPBE and optB86b-vdW put the migration barrier from 0.88 to 1.01 eV, a spread of 13% of r²SCAN's value."}, "rates": {"about": "Each is log₁₀ of a rate in s⁻¹, as ν exp(−E/kT) with that functional's energy. ν is 1.4 THz, the frequency in a sine-shaped well of the limiting hop's r²SCAN height, length and mass. That leaves out the entropy and the number of equivalent hops, which can add two or more decades, and an error of 0.1 eV is 0.75 decades at 400 °C.", "one pair's passages over the highest saddle": {"100 °C": {"r²SCAN": -1.5, "PBEsol": -0.7, "RPBE": 0.3, "optB86b-vdW": -0.0}, "400 °C": {"r²SCAN": 4.6, "PBEsol": 5.0, "RPBE": 5.6, "optB86b-vdW": 5.4}, "800 °C": {"r²SCAN": 7.4, "PBEsol": 7.7, "RPBE": 8.0, "optB86b-vdW": 7.9}}, "one guest atom's, with equilibrium vacancies": {"100 °C": {"r²SCAN": -28.2, "PBEsol": -26.4, "RPBE": -24.1, "optB86b-vdW": -25.4}, "400 °C": {"r²SCAN": -10.2, "PBEsol": -9.2, "RPBE": -8.0, "optB86b-vdW": -8.7}, "800 °C": {"r²SCAN": -1.9, "PBEsol": -1.2, "RPBE": -0.5, "optB86b-vdW": -0.9}}}, "the lowest form, in r²SCAN": {"form": "The guest is on a site of Ti, 0.42 Å from its centre. Empty site: Ti (3.1 Å from the guest).", "guest's nearest atoms' distances, Å": {"Ti": [2.63, 2.63, 2.65, 2.65, 2.75, 2.75, 2.95, 2.95, 3.07, 3.07, 3.08]}, "guest's moment, μB": 0.0, "relaxation volume, Å³": -12.9, "atoms around the guest (x y z from it, Å)": "Ti -1.12 2.38 0.00; Ti -2.62 -0.22 0.00; Ti 0.59 1.36 2.20; Ti -0.88 -1.19 2.20; Ti -1.05 -1.09 -2.29; Ti 0.42 1.46 -2.29; Ti 1.56 -2.50 0.18; Ti 2.95 -0.09 0.18; Ti -1.15 -2.85 -0.03; Ti 1.90 2.42 -0.03; Ti 1.80 -1.04 -2.27"}, "the highest saddle, in r²SCAN": {"on a hop in which": "the guest moves 3.48 Å", "guest's nearest atoms' distances, Å": {"Ti": [2.38, 2.65, 2.75, 2.76, 2.84, 2.86]}, "guest's moment, μB": 0.0, "relaxation volume, Å³": -12.8, "atoms around the guest (x y z from it, Å)": "Ti 0.01 2.35 0.33; Ti 0.01 -1.41 -2.24; Ti -1.43 1.16 -2.04; Ti 1.45 1.16 -2.04; Ti 0.01 -2.84 0.20; Ti 0.01 -1.35 2.52; Ti -1.46 1.22 2.55; Ti 1.48 1.23 2.55; Ti -2.90 1.92 0.23"}, "path": {"about": "Energies here are r²SCAN's with the quicker settings, over form A, which is the lowest with the final ones. These hops can be repeated without end, and each round advances the guest by 2.54 Å along [1 2 0] on average.", "forms": {"A": {"energy, eV": 0.0, "form": "The guest is on a site of Ti, 0.42 Å from its centre. Empty site: Ti (3.1 Å from the guest)."}, "B": {"energy, eV": 0.04, "form": "The guest is on a site of Ti, 0.57 Å from its centre. Empty site: Ti (3.4 Å from the guest)."}, "C": {"energy, eV": 0.08, "form": "The guest is on a site of Ti, 0.41 Å from its centre. Empty site: Ti (2.9 Å from the guest)."}}, "hops": [{"from": "A", "to": "B", "in which": "an atom of Ti moves 2.27 Å", "top, eV": 0.22}, {"from": "B", "to": "C", "in which": "the guest moves 0.87 Å", "top, eV": 0.15}, {"from": "C", "to": "B", "in which": "the guest moves 3.48 Å", "top, eV": 1.02}, {"from": "B", "to": "A", "in which": "an atom of Ti moves 2.27 Å", "top, eV": 0.22}, {"from": "A", "to": "A", "in which": "an atom of Ti moves 2.49 Å", "top, eV": 0.16}]}, "notes_on_the_results": {"doubts": ["The search stopped with hops still untried that might give a lower path."]}, "run_times": ["r²SCAN relaxation of the perfect supercell, in our DFT code (96 atoms): 96 s on 16 vCPUs (AMD EPYC).", "r²SCAN single points at the full cutoff, on the fine mesh with a search for lower electronic states, and on the coarse mesh, in our DFT code, 7 runs (95 to 96 atoms): 39 to 118 s each on one H100.", "single points in PBEsol, RPBE, optB86b-vdW, in our DFT code, 4 runs (95 to 96 atoms): 10 to 76 s each on one H100.", "relaxations of a reference crystal or molecule in each functional, in our DFT code, 4 runs (1 to 2 atoms): 8 to 19 s each on 8 vCPUs (AMD EPYC).", "a search for forms and paths with the learned potential PET-OMat-S 1.0, which only proposes structures (95 atoms): 658 s on 8 vCPUs (AMD EPYC).", "a stretch of the search for the lowest path, which is many r²SCAN relaxations and elastic bands, in our DFT code (95 atoms): 1,670 s on one H100.", "a search for single sites' forms with the learned potential PET-OMat-S 1.0, which only proposes structures, 2 runs (95 to 96 atoms): 39 to 112 s each on 4 vCPUs (AMD EPYC, Intel Xeon).", "r²SCAN relaxations of one site, in our DFT code, 2 runs (95 to 96 atoms): 255 to 344 s each on 8 vCPUs (AMD EPYC, AMD EPYC 9755)."]}